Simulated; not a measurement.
{"formula": "Sc5RuPt4", "space_group": "P4/mmm", "property": "orbital make-up of the electronic states", "method": {"name": "r²SCAN, with Löwdin's projections of the states", "program": "our DFT code", "known_error": "In our tests on 61 crystals, our DFT code and VASP agreed within 0.05 eV on a centre and 1 point on a share nine times in ten, but another choice of orbitals often changes a share by 10 to 60% of itself, and typically moves a centre by 0.1 eV, or by 0.3 for an early metal's d and 0.7 for a metal's p."}, "notes": ["Our DFT code projects the states on free atoms' orbitals, made orthogonal by Löwdin's method, and our own script averages over energy, so counts and shares are approximate.", "A shell's centre is the mean energy of the middle 80% of its filled states, over all its element's atoms, and its marks are the means around their 10% and 90% points. Its count includes its share of the bonds, so a formally empty shell has one too.", "Energies are from the Fermi level, and states are counted down to −12 eV, or −17 for Sc 3d. A shell may have gaps between its marks, so its centre is a mean and needn't be a level. Weight in a distant band can pull a mark far out, and the centre too.", "Densities of states are of both spins, and are converged to about 5%, except beside narrow peaks and in dips. Those at the Fermi level are averaged over about 0.1 eV, so beside a steep edge they take in its tail.", "The rest of the states lies in shells that aren't named, such as most elements' outer s, or in no orbital, as between the atoms. Most metals' empty p shells aren't projected on, so their neighbours' counts and shares take in part of that weight.", "The d shell of Sc is wide enough to take in part of the neighbours' states, so its weight in the filled states and at the Fermi level can be too high.", "These states are calculated without spin–orbit coupling, which would split Pt 5d."], "structure": {"cell": {"a": 3.268, "c": 16.282}, "sites": [["Sc", "1a", 0, 0, 0], ["Sc", "2g", 0, 0, 0.2034], ["Sc", "2g", 0, 0, 0.4058], ["Ru", "1d", 0.5, 0.5, 0.5], ["Pt", "2h", 0.5, 0.5, 0.1026], ["Pt", "2h", 0.5, 0.5, 0.303]], "relaxed_in": "r²SCAN", "starting_structure": "a calculated one from the Alexandria database"}, "values": {"filled_shells": {"Sc 3d": {"electrons_per_atom": 1.8, "centre_eV": -2.85, "lower_mark_eV": -5.1, "upper_mark_eV": -0.5}, "Ru 4d": {"electrons_per_atom": 7.5, "centre_eV": -2.07, "lower_mark_eV": -3.5, "upper_mark_eV": -1.1}, "Pt 5d": {"electrons_per_atom": 9.0, "centre_eV": -3.81, "lower_mark_eV": -5.0, "upper_mark_eV": -2.3}}, "states_at_the_fermi_level_per_eV_per_atom": 0.46, "mean_states_per_eV_per_atom_in_ranges_from_the_fermi_level": {"−1.5 to 0 eV": 0.54, "−0.3 to 0 eV": 0.49, "0 to 0.3 eV": 0.46, "0 to 1.5 eV": 0.82}, "shares_at_the_fermi_level_percent": {"Sc 3d": 44, "Pt 5d": 21, "Ru 4d": 5, "the rest": 30}, "states_at_the_fermi_level_per_eV_per_atom_of_its_element": {"Sc 3d": 0.4, "Ru 4d": 0.21, "Pt 5d": 0.24}}, "ground_state": {"method": "r²SCAN", "program": "our DFT code", "energy_above_hull_meV_per_atom": 15, "magnetic_order": "none"}, "notes_on_the_results": {"notes": ["Within 1.5 eV of the Fermi level the density of states, per eV and atom and averaged over about 0.1 eV, is highest (1.55) at the upper end of that range. Within 1.5 eV of the Fermi level it is lowest (0.37) at −0.60 eV."]}, "run_times": {"this_property": ["Our DFT code, r²SCAN single point with density of states (10 atoms, 363 k-points, 1,600-point k-mesh for the density of states): 23 s on 16 vCPUs (AMD EPYC)."]}}